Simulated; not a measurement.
{"formula": "LaCeCu2O2Te2", "space_group": "Pm", "property": "orbital make-up of the electronic states", "method": {"name": "r²SCAN, with Löwdin's projections of the states", "program": "our DFT code", "known_error": "In our tests on 61 crystals, our DFT code and VASP agreed within 0.05 eV on a centre and 1 point on a share nine times in ten, but another choice of orbitals often changes a share by 10 to 60% of itself, and typically moves a centre by 0.1 eV, or by 0.3 for an early metal's d and 0.7 for a metal's p."}, "notes": ["Our DFT code projects the states on free atoms' orbitals, made orthogonal by Löwdin's method, and our own script averages over energy, so counts and shares are approximate.", "A shell's centre is the mean energy of the middle 80% of its filled states, over all its element's atoms, and its marks are the means around their 10% and 90% points. Its count includes its share of the bonds, so a formally empty shell has one too.", "What a shell has below the lowest energy that is counted, as in the 2s bands of N, O and F, is left out, so its count can be short.", "Energies are from the valence-band top, and states are counted down to −12 eV, or −17 for Te 5s. A shell may have gaps between its marks, so its centre is a mean and needn't be a level. Weight in a distant band can pull a mark far out, and the centre too.", "The shares of the highest filled and the lowest empty state are means over any states that are degenerate with them. Those within 0.3 eV can differ, since a flatter band nearby can outweigh that state.", "The rest of the states lies in shells that aren't named, such as most elements' outer s, or in no orbital, as between the atoms. Most metals' empty p shells aren't projected on, so their neighbours' counts and shares take in part of that weight.", "The d shells of La and Ce are wide enough to take in part of the neighbours' states, so their weight in the filled states can be too high.", "The f shell of La is empty in the free atom, so its count is mixed in from other states, and its weight in the filled states depends much on the projection.", "These states are calculated without spin–orbit coupling, which would split Ce 4f and Te 5p.", "The remaining notes are on the crystal's structure and ground state.", "r²SCAN leaves the 4f electron of trivalent Ce at the Fermi level, which can make an insulator a metal. A partly filled 4f shell has several states in r²SCAN, and a calculation can end in one that is up to 0.1 eV per atom above the lowest.", "Beside the open 4f shell of trivalent Ce, Eu or Yb, the gap in r²SCAN usually opens at the 4f levels, and was 4 to 8 times too narrow in our tests on five oxides.", "r²SCAN can choose the wrong magnetic order, or give one to a crystal that really has none."], "caution": "The crystal's structure or ground state is in some doubt; see the notes after the results.", "values": {"filled_shells": {"La 5d": {"electrons_per_atom": 1.3, "centre_eV": -4.75, "lower_mark_eV": -5.7, "upper_mark_eV": -2.3}, "La 4f": {"electrons_per_atom": 0.2, "centre_eV": -3.79, "lower_mark_eV": -5.2, "upper_mark_eV": -1.4}, "Ce 5d": {"electrons_per_atom": 1.3, "centre_eV": -4.76, "lower_mark_eV": -5.7, "upper_mark_eV": -2.3}, "Ce 4f": {"electrons_per_atom": 1.2, "centre_eV": -0.47, "lower_mark_eV": -4.0, "upper_mark_eV": 0.0}, "Cu 3d": {"electrons_per_atom": 9.8, "centre_eV": -2.96, "lower_mark_eV": -4.2, "upper_mark_eV": -1.7}, "O 2p": {"electrons_per_atom": 4.7, "centre_eV": -4.63, "lower_mark_eV": -5.4, "upper_mark_eV": -3.7}, "Te 5s": {"electrons_per_atom": 1.7, "centre_eV": -12.26, "lower_mark_eV": -12.8, "upper_mark_eV": -9.6}, "Te 5p": {"electrons_per_atom": 4.7, "centre_eV": -3.8, "lower_mark_eV": -5.9, "upper_mark_eV": -1.3}}, "shares_within_0.3_eV_of_the_valence_band_top_percent": {"Ce 4f": 95, "Te 5p": 1, "O 2p": 1, "Ce 5d": 1, "the rest": 1}, "shares_within_0.3_eV_of_the_conduction_band_bottom_percent": {"Ce 4f": 85, "Ce 5d": 7, "Te 5p": 1, "La 5d": 1, "La 4f": 1, "Cu 3d": 1, "the rest": 3}, "shares_of_the_highest_filled_state_percent": {"Ce 4f": 92, "Te 5p": 3, "O 2p": 3, "Ce 5d": 1, "Cu 3d": 1}, "shares_of_the_lowest_empty_state_percent": {"Ce 4f": 72, "Ce 5d": 13, "La 5d": 3, "Cu 3d": 2, "La 4f": 1, "the rest": 10}, "other_spins_edge_below_the_valence_band_top_eV": 0.46, "other_spins_edge_above_the_conduction_band_bottom_eV": 0.43, "top_and_bottom_have_opposite_spins": false}, "structure": {"cell": {"a": 4.169, "b": 4.159, "c": 9.347, "beta": 91.57}, "sites": [["La", "1a", 0, 0, 0], ["Ce", "1b", 0.4767, 0.5, 0.7488], ["Cu", "1a", 0.4514, 0, 0.3739], ["Cu", "1b", 0.0333, 0.5, 0.3766], ["O", "1a", 0.4921, 0, 0.8729], ["O", "1b", 0.992, 0.5, 0.8712], ["Te", "1a", 0.9722, 0, 0.5489], ["Te", "1b", 0.5125, 0.5, 0.2009]], "relaxed_in": "r²SCAN", "starting_structure": "a calculated one from the Open Quantum Materials Database"}, "ground_state": {"method": "r²SCAN", "program": "our DFT code", "energy_above_hull_meV_per_atom": 12, "magnetic_order": "ferromagnetic", "kind_of_order_is_decided_in_this_method": false}, "notes_on_the_results": {"notes": ["The remaining notes are on the crystal's structure and ground state.", "The crystal's relaxation began in space group P4mm with 8 atoms in the primitive cell, and didn't keep that symmetry.", "The magnetic order is undecided, since the lowest states are too close to rank with confidence.", "The search for the ground state has two passes, and its times and messages cover both. That descent is used where it ends clearly lower. The competing phases had no such descent, so a magnetic one may have a lower state too, which would raise the crystal against it.", "The filling of the orbitals can lower the symmetry, and so split sites and k-points that would be equivalent. The space group, polarity and names of k-points here are those of the structure with any slight distortion averaged out."]}, "run_times": {"this_property": ["Our DFT code, r²SCAN single point with density of states (8 atoms, 147 k-points, 1,014-point k-mesh for the density of states, spin-polarised): 8.8 min on 4 vCPUs (Intel Xeon)."]}}